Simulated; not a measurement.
{"formula": "Na3CeZr2Te6", "space_group": "C2/m", "property": "magnetic ground state among collinear orders", "method": {"name": "r²SCAN+rVV10", "program": "dft", "known_error": "On compounds of Ce, Yb and the actinides in our tests, it told rightly whether a magnet has a net moment or is an antiferromagnet in 29 of 41, and gave moments to 30 of 43 that have no magnetic order. Its competing phases and elements may have used any of our builds. Put on one zero, their energies agreed within 0.13 meV per atom in nine of ten, but about one magnetic run in fifty ended in another state."}, "notes": ["The moments are spins alone, and a site's is that within a sphere whose radius is about 0.4 of its atom's shortest bond.", "The values with spin–orbit coupling rest on a further run, with no atom moved and the spins started along c. All the others leave it out. A small change in Ce's spin doesn't show that the coupling matters little.", "The polarisation is averaged over about 0.1 eV.", "r²SCAN leaves the 4f electron of trivalent Ce at the Fermi level, which can make an insulator a metal. A partly filled 4f shell has several states in r²SCAN, and a calculation can end in one that is up to 0.1 eV per atom above the lowest.", "r²SCAN+rVV10 can give a metal moments that are too large, or that the real one lacks, and can choose the wrong order.", "The moment on Ce is the spin alone, without the orbital moment, which opposes the spin and is usually larger."], "caution": "Some of these results are doubtful; see the notes after them.", "structure": {"cell": {"a": 7.438, "b": 12.71, "c": 7.929, "beta": 107.82}, "sites": [["Na", "2a", 0, 0, 0], ["Na", "4g", 0, 0.3376, 0], ["Ce", "2d", 0, 0.5, 0.5], ["Zr", "4h", 0, 0.1601, 0.5], ["Te", "4i", 0.23, 0, 0.7381], ["Te", "8j", 0.2463, 0.1768, 0.2693]], "relaxed_in": "r²SCAN+rVV10", "starting_structure": "a calculated one from the Alexandria database"}, "values": {"magnetic_order": "ferromagnetic", "kind_of_order_is_decided_in_this_method": true, "net_moment_μB_per_formula_unit": 2.88, "magnetisation_T": 0.094, "site_moments_μB": {"Ce": 1.11, "Zr": 0.52}, "spin_polarisation_at_fermi_level_percent": 66, "with_spin_orbit": {"sizes_of_spin_moments_μB": {"Ce": 1.08, "Zr": 0.54}, "net_spin_moment_μB_per_formula_unit": 2.93}, "without_it_on_the_same_k_points": {"sizes_of_spin_moments_μB": {"Ce": 1.11, "Zr": 0.51}, "net_spin_moment_μB_per_formula_unit": 2.87}, "list_of_orders": [{"order": "parallel spins", "energy_meV_per_magnetic_atom": 0}, {"order": "spins opposed in none of the Zr–Zr pairs at 4.07 Å, all at 4.36 Å and all of the Ce–Zr pairs at 4.24 Å (0.4 μB on Zr)", "energy_meV_per_magnetic_atom": 1.3}, {"order": "parallel spins with another filling of the orbitals", "energy_meV_per_magnetic_atom": 8.0}, {"order": "spins opposed in all of the Zr–Zr pairs at 4.07 Å and half at 4.36 Å (0.2 μB on Zr)", "energy_meV_per_magnetic_atom": 21}]}, "ground_state": {"method": "r²SCAN+rVV10", "program": "dft", "energy_above_hull_meV_per_atom": 41}, "notes_on_the_results": {"notes": ["By their coarse meshes of k-points, the list's energies can be several meV off.", "This is the lowest state found from 14 collinear starts. The list's distances and energies, per Ce or Zr atom, are from rougher runs with fewer k-points, on the structure relaxed from parallel spins. With the two compared states relaxed and with the full k-points, the best other state of short period lies 20 meV per Ce or Zr atom higher. An order that turns over less often, as with two layers up and two down, or unevenly, as with one spin in four, lies closer to parallel spins, at +14.5 meV per Ce or Zr atom with the full k-points, but isn't counted as the best other state. The list leaves out further states, from +8.8 up.", "It isn't a half-metal: the minority spin has a gap of 1.05 eV, but the Fermi level lies 0.11 eV above it."]}}